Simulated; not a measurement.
{"formula": "Sc4NIBr4", "space_group": "C2/m", "property": "optical response and colour of a metal", "method": {"name": "r²SCAN+rVV10", "program": "dft", "known_error": "In our tests on 21 metals, its reflectance near 633 nm missed the measured one by 4 percentage points in the median, but by 19 to 28 in copper, TiN and AuAl₂, and in an earlier test by 38 in VN."}, "notes": ["The spectrum is that of independent particles, without local fields or spin–orbit coupling. The free electrons' damping isn't calculated, but taken as 0.1 eV. The transitions between bands are smeared by 0.1 eV, and their lifetimes, which would smooth peaks and dips, are left out.", "A reflectance is a flat surface's at normal incidence, and the colour is that of its mirror reflection in daylight. They and ε are means over polarisations. The film is free-standing and has that mean ε, and the sunlight is AM1.5G. The sphere is far smaller than the wavelength, and a value for a range is a mean over photon energy."], "caution": "Some of these results are doubtful; see the notes after them.", "structure": {"cell": {"a": 16.649, "b": 3.606, "c": 7.849, "beta": 103.6}, "sites": [["Sc", "4i", 0.132, 0, 0.0657], ["Sc", "4i", 0.5006, 0, 0.1838], ["N", "2a", 0, 0, 0], ["I", "2c", 0, 0, 0.5], ["Br", "4i", 0.3326, 0, 0.1647], ["Br", "4i", 0.3334, 0, 0.6734]], "relaxed_in": "r²SCAN+rVV10", "starting_structure": "a calculated one from the Open Quantum Materials Database"}, "values": {"unscreened_plasma_energy_of_free_electrons_eV": null, "polarisation_of_plasmon_and_onset": "none, as they are those of the mean ε", "lowest_plasmon_eV": null, "interband_onset_eV": null, "reflectance_percent": {"450 nm": 23, "550 nm": 27, "633 nm": 34, "650 nm": 33}, "permittivity_at_633_nm": {"ε1": 4.4, "ε2": 7.9}, "interband_ε2": {"0.5 eV": 0.32, "0.75 eV": 4.9, "1 eV": 6.4, "1.25 eV": 8.5, "1.5 eV": 4.7, "2 eV": 7.8, "3 eV": 2.5, "5 eV": 2.7}, "colour_CIELAB": {"L*": 60, "a*": 6, "b*": 12, "C*": 13}, "sunlight_absorbed_by_an_opaque_piece_percent": 68, "daylight_through_a_10_nm_film_percent": 59, "width_of_hyperbolic_range_eV": 0.33, "absorption_of_a_small_sphere_in_water_um2_per_um3": {"400 to 700 nm": 20, "700 to 1350 nm": 9.8}, "mean_interband_ε2_from_800_to_2500_nm": 5.7}, "ground_state": {"method": "r²SCAN+rVV10", "program": "dft", "energy_above_hull_meV_per_atom": 23, "magnetic_order": "none"}, "notes_on_the_results": {"notes": ["In this method it is a semimetal, whose few free carriers depend on how the Fermi level is smeared. Their plasma energy comes out about 1.4 eV (2.4 along b, 0.2 at 6° from a and 0.2 nearly perpendicular to the ab plane), which is too rough to count as a value, and the plasmon gets none either.", "Up to 8 eV, the mean ε₂ of the transitions between bands has local peaks of 8.9 at 0.9 eV, 7.9 at 2.0 eV and 6.4 at 7.4 eV. It is already over 1 at 0.3 eV, the lowest energy that is looked at, so no onset is given. But it falls under 1 higher up. Counting only energies below 5 eV, it stays there longest from 0.38 eV, and that stretch ends at 0.65 eV.", "At 633 nm, by axis, ε is −0.09 + 5.7i along b, 5.1 + 13i nearly perpendicular to the bc plane and 8.2 + 5.0i at 3° from c. Depending on the polarisation, the reflectance runs from 28 to 42%, a contrast of 14 points.", "Between 0.5 and 5 eV, a small sphere of it in water absorbs with its most prominent peak at 2.80 eV, where its cross-section for each volume is 26 μm² per μm³ and ε is −0.32 + 3.3i for the polarisation that absorbs most. The sphere's plasmon needs ε₁ near −3.5 and a small ε₂.", "From 0.3 eV, the lowest energy that is looked at, to 0.63 eV the crystal is hyperbolic: ε₁ is negative for one polarisation and positive for another, and in both larger in size than ε₂. The loss matters least at 0.45 eV, where ε is −36 + 6.8i along b and 9.3 + 0.06i along c. Its upper end is set by the negative ε₁, and just beyond it ε is −3.0 + 4.0i along b. The next widest such range is from 1.03 to 1.30 eV.", "The remaining notes are on the crystal's structure and ground state.", "The crystal's strongest bonds, judged by their lengths, formed layers before its relaxation, and now form a three-dimensional network.", "The ground state's bands, in r²SCAN+rVV10, touch or overlap only slightly, and that functional can close a real gap."]}, "run_times": {"this_property": ["r²SCAN+rVV10 single point with independent-particle optics (10 atoms, 288 k-points, 144-point k-mesh for the optics, 132 bands, k·p interpolation between the k-points): 47 s on 16 vCPUs (Intel Xeon)."]}}